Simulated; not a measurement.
{"title": "Cd dissolved in Ni₂Si", "series": ["Cd in silicides, between the sites", "Cd in silicides, on a metal's site", "Cd in silicides, on a non-metal's site", "Guests in Ni₂Si, between the sites", "Guests in Ni₂Si, on the Ni site", "Guests in Ni₂Si, on the Si site"], "method": "Plane-wave PAW DFT in our DFT code, in a neutral periodic cell of the ideal crystal, of fixed size, at 0 K, with no zero-point energy or spin–orbit coupling. The learned potential PET-OMat-S 1.0 proposed starting structures, and gives none of the values. r²SCAN relaxed them with quicker settings: a 2×2×2 k-mesh, a smearing of 0.2 eV, coarser grids, larger cores for a host's late metals, and plane waves that fade out around 390 eV. r²SCAN's energies are single points at those structures, on a 7×7×6 mesh (interpolated from a coarser one) with that cutoff at 510 eV and a search for lower electronic and magnetic states, and are extrapolated from a smearing of 0.1 eV to none. PBEsol, RPBE and optB86b-vdW gave single points on the coarse mesh, with spin only where r²SCAN has moments and with those structures stretched to each one's own lattice, and take r²SCAN's correction for the mesh.", "definitions": "A solution energy is that of putting one guest atom in the crystal, and is positive where that costs energy. The guest comes from hexagonal close-packed Cd. A removed host atom goes to a reservoir at either of two limits. Each is where the host meets that pure element (face-centred cubic Ni; diamond-cubic Si) or, if that comes first, where the other element's vacancies cost nothing. Each method has its own limits, which are named as in r²SCAN. These are outer bounds, which ignore antisites, the host's other compounds and any that the guest would form. A relaxation volume is by how much the defect would swell the crystal at a fixed shape (which the bulk modulus also assumes), from the cell's pressure. The strain energy is roughly what that swelling would take off the solution energy, and hasn't been taken off. A route's highest saddle includes the making of any vacancy, and so is its activation energy in equilibrium, along its easiest direction. Routes and sites that aren't listed aren't compared, and may be lower.", "known_errors": "These solution energies haven't been checked against measurements. Interstitials' barriers in compounds haven't been checked against measurements. In compounds, activation energies were on average 51% off the measured ones, and 9 of 10 were too high. That misses our mark for the values. In tests, a final mesh 1.6 times as dense moved 9 solution energies by 0.03 eV on average (0.9% of their size, and 0.06 eV at most). Cells of twice the size moved 15 solution energies by 0.05 eV on average (1.4% of their size, and 0.19 eV at most). VASP in our DFT code's place moved 9 solution energies by 0.01 eV on average (0.3% of their size, and 0.03 eV at most).", "doubts": ["Some of these results are doubtful; see the notes after them."], "host": {"name": "Ni₂Si", "structure": "Co₂Si type", "space_group": "Pnma (62)", "r²SCAN lattice constants, Å": [4.93, 3.698, 7.01], "r²SCAN bulk modulus, GPa": 219, "supercell": "96 sites, at least 10.19 Å from their images", "formation energy, eV per atom": {"r²SCAN": -0.53, "PBEsol": -0.62, "RPBE": -0.51, "optB86b-vdW": -0.54}, "r²SCAN mean Bader charges, e": {"Ni": -0.28, "Si": 0.56}, "r²SCAN chemical potentials, in eV from the pure elements'": {"Ni-rich": {"Ni": 0.0, "Si": -1.58}, "Si-rich": {"Ni": -0.79, "Si": 0.0}}}, "sites": {"on the Ni site": {"solution energy, eV": {"against pure Ni": {"r²SCAN": 2.71, "PBEsol": 2.67, "RPBE": 2.58, "optB86b-vdW": 2.57}, "Ni-rich": {"r²SCAN": 2.71, "PBEsol": 2.67, "RPBE": 2.58, "optB86b-vdW": 2.57}, "Si-rich": {"r²SCAN": 1.92, "PBEsol": 1.73, "RPBE": 1.81, "optB86b-vdW": 1.76}}, "agreement": "r²SCAN, PBEsol, RPBE and optB86b-vdW put its value against pure Ni from 2.57 to 2.71 eV, a spread of 5% of r²SCAN's value.", "in r²SCAN": {"guest's nearest atoms' distances, Å": {"Si": [2.55, 2.55, 2.64, 2.69, 2.69, 3.27], "Ni": [2.59, 2.59, 2.6, 2.6, 2.61, 2.68, 2.68, 2.69]}, "guest's Bader charge, e": 0.31, "guest's Bader volume, Å³": 13.2, "guest's moment, μB": 0.0, "relaxation volume, Å³": 11.0, "those distances in the perfect crystal, Å": {"Si": [2.32, 2.32, 2.39, 2.55, 2.55], "Ni": [2.54, 2.54, 2.54, 2.54, 2.56, 2.61, 2.69, 2.69]}, "guest's distance from the site, Å": 0.01, "largest move of a host atom, Å": 0.27, "strain energy of the fixed cell, eV": 0.08, "atoms around the guest (x y z from it, Å)": "Si -1.48 1.97 -0.68; Si -1.48 -1.97 -0.68; Ni 0.70 0.00 2.50; Ni 2.52 0.00 0.63; Ni 1.50 1.84 -1.04; Ni 1.50 -1.84 -1.04; Ni -2.53 0.00 0.64; Si 1.02 0.00 -2.43; Ni -1.03 1.88 1.61; Ni -1.03 -1.88 1.61; Si 1.33 1.92 1.32; Si 1.33 -1.93 1.32; Ni -1.97 0.00 -1.83; Si -1.59 0.00 2.86; Ni -0.43 1.80 -2.80; Ni -0.43 -1.80 -2.80", "each Wyckoff site's energy over the lowest, with the quicker settings, eV": [["4c", 0.0], ["4c", 0.4]]}}, "on the Si site": {"solution energy, eV": {"against pure Si": {"r²SCAN": 2.25, "PBEsol": 2.34, "RPBE": 2.1, "optB86b-vdW": 2.03}, "Ni-rich": {"r²SCAN": 0.67, "PBEsol": 0.47, "RPBE": 0.55, "optB86b-vdW": 0.42}, "Si-rich": {"r²SCAN": 2.25, "PBEsol": 2.34, "RPBE": 2.1, "optB86b-vdW": 2.03}}, "agreement": "r²SCAN, PBEsol, RPBE and optB86b-vdW put its value against pure Si from 2.03 to 2.34 eV, a spread of 14% of r²SCAN's value.", "in r²SCAN": {"guest's nearest atoms' distances, Å": {"Ni": [2.46, 2.46, 2.47, 2.5, 2.5, 2.51, 2.51, 2.66, 2.66, 2.69], "Si": [3.06, 3.09, 3.14, 3.14]}, "guest's Bader charge, e": 0.23, "guest's Bader volume, Å³": 13.6, "guest's moment, μB": 0.0, "relaxation volume, Å³": 8.5, "those distances in the perfect crystal, Å": {"Ni": [2.29, 2.29, 2.29, 2.3, 2.32, 2.32, 2.39, 2.55, 2.55, 2.68]}, "guest's distance from the site, Å": 0.05, "largest move of a host atom, Å": 0.2, "strain energy of the fixed cell, eV": 0.05, "atoms around the guest (x y z from it, Å)": "Ni 0.67 2.00 1.27; Ni 0.67 -2.00 1.27; Ni -0.16 0.00 -2.47; Ni -1.31 -2.01 -0.72; Ni -1.31 2.01 -0.72; Ni 2.49 0.00 0.32; Ni -0.85 0.00 2.36; Ni 1.24 1.93 -1.34; Ni 1.24 -1.93 -1.34; Ni -2.67 0.00 0.34; Si -2.38 0.00 -1.92; Si 2.38 0.00 -1.97; Si -2.02 -1.85 1.54; Si -2.02 1.85 1.54; Ni 1.65 0.00 2.77"}}, "added, as an interstitial": {"solution energy, eV": {"r²SCAN": 5.29, "PBEsol": 5.34, "RPBE": 4.81, "optB86b-vdW": 4.96}, "agreement": "r²SCAN, PBEsol, RPBE and optB86b-vdW put it from 4.81 to 5.34 eV, a spread of 10% of r²SCAN's value.", "in r²SCAN": {"form": "The guest is on a site of Ni, 0.15 Å from its centre. Empty or shared site: Ni (3.3 Å from the guest). An atom of Ni (2.6 Å from the guest) lies off the sites, 2.07 Å from an atom of Si. An atom of Ni (3.9 Å from the guest) lies off the sites, 2.05 Å from an atom of Si.", "guest's nearest atoms' distances, Å": {"Si": [2.57, 2.6, 2.69, 2.71, 2.72], "Ni": [2.64, 2.65, 2.65, 2.65, 2.65, 2.69, 2.71, 2.71, 2.76, 3.16]}, "guest's Bader charge, e": 0.38, "guest's Bader volume, Å³": 13.3, "guest's moment, μB": 0.0, "relaxation volume, Å³": 28.1, "atoms around the guest (x y z from it, Å)": "Si 1.57 -1.97 -0.48; Si 1.52 2.00 -0.68; Ni -2.53 0.02 0.75; Ni -0.70 0.05 2.55; Ni 0.44 0.79 -2.49; Ni -1.61 -1.90 -0.91; Ni -1.61 1.87 -0.96; Ni 2.53 0.03 0.89; Si -1.35 -1.87 1.40; Ni 1.01 1.88 1.67; Ni 1.00 -1.81 1.76; Si -1.38 -0.18 -2.33; Si -1.33 1.94 1.36; Ni 2.27 -0.12 -1.56; Ni 0.44 -1.77 -2.58; Si 1.51 0.03 3.03", "strain energy of the fixed cell, eV": 0.53}}}, "compared": {"Ni-rich": {"lowest of these sites": {"r²SCAN": "Si site", "PBEsol": "Si site", "RPBE": "Si site", "optB86b-vdW": "Si site"}, "each route's highest saddle over the guest on its lowest site, eV": {"as an interstitial": {"r²SCAN": 6.13, "PBEsol": 6.3, "RPBE": 5.58, "optB86b-vdW": 5.89}, "by Ni vacancies": {"r²SCAN": 4.27, "PBEsol": 4.57, "RPBE": 4.09, "optB86b-vdW": 4.31}}, "lowest of these routes": {"r²SCAN": "by Ni vacancies", "PBEsol": "by Ni vacancies", "RPBE": "by Ni vacancies", "optB86b-vdW": "by Ni vacancies"}}, "Si-rich": {"lowest of these sites": {"r²SCAN": "Ni site", "PBEsol": "Ni site", "RPBE": "Ni site", "optB86b-vdW": "Ni site"}, "each route's highest saddle over the guest on its lowest site, or in a pair with a vacancy where that lies lower, eV": {"as an interstitial": {"r²SCAN": 4.87, "PBEsol": 5.08, "RPBE": 4.32, "optB86b-vdW": 4.55}, "by Ni vacancies": {"r²SCAN": 1.44, "PBEsol": 1.47, "RPBE": 1.29, "optB86b-vdW": 1.36}}, "such a pair's depth under the lowest site, with its vacancy paid for and with no clusters, eV": {"on Ni sites": {"r²SCAN": 0.0, "PBEsol": 0.04, "RPBE": -0.03, "optB86b-vdW": -0.03}}, "lowest of these routes": {"r²SCAN": "by Ni vacancies", "PBEsol": "by Ni vacancies", "RPBE": "by Ni vacancies", "optB86b-vdW": "by Ni vacancies"}}}, "notes_on_the_results": {"doubts": ["With the lowest interstitial the whole cell distorts (its far half by 0.10 Å), so that energy may depend much on the cell's size.", "The route as an interstitial has doubts, which its own record lists."]}, "run_times": ["r²SCAN relaxation of the perfect supercell, in our DFT code (96 atoms): 31 s on 16 vCPUs (AMD EPYC).", "r²SCAN single points at the full cutoff, on the fine mesh with a search for lower electronic states, and on the coarse mesh, in our DFT code, 8 runs (96 to 97 atoms): 29 to 40 s each on one H100.", "single points in PBEsol, RPBE, optB86b-vdW, in our DFT code, 4 runs (96 to 97 atoms): 10 to 31 s each on one H100.", "relaxations of a reference crystal or molecule in each functional, in our DFT code, 8 runs (1 to 12 atoms): 6 to 52 s each on 8 vCPUs (AMD EPYC).", "a search for single sites' forms with the learned potential PET-OMat-S 1.0, which only proposes structures, 2 runs (96 atoms): 49 to 94 s each on 4 vCPUs (AMD EPYC).", "r²SCAN relaxations of one site, in our DFT code, 2 runs (96 atoms): 54 to 82 s each on 8 vCPUs (AMD EPYC 9755).", "a search for forms and paths with the learned potential PET-OMat-S 1.0, which only proposes structures (97 atoms): 1,617 s on 8 vCPUs (AMD EPYC).", "a stretch of the search for the lowest path, which is many r²SCAN relaxations and elastic bands, in our DFT code (97 atoms): 813 s on one H100."]}